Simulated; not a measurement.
{"formula": "YNiGa3Ge", "space_group": "I4mm", "property": "orbital make-up of the electronic states", "method": {"name": "r²SCAN, with Löwdin's projections of the states", "program": "our DFT code", "known_error": "In our tests on 61 crystals, our DFT code and VASP agreed within 0.05 eV on a centre and 1 point on a share nine times in ten, but another choice of orbitals often changes a share by 10 to 60% of itself, and typically moves a centre by 0.1 eV, or by 0.3 for an early metal's d and 0.7 for a metal's p."}, "notes": ["Our DFT code projects the states on free atoms' orbitals, made orthogonal by Löwdin's method, and our own script averages over energy, so counts and shares are approximate.", "A shell's centre is the mean energy of the middle 80% of its filled states, over all its element's atoms, and its marks are the means around their 10% and 90% points. Its count includes its share of the bonds, so a formally empty shell has one too.", "Energies are from the Fermi level, and states are counted down to −12 eV, or −17 for Y 4d, Ga 4s, Ga 4p, Ge 4s and Ge 4p. A shell may have gaps between its marks, so its centre is a mean and needn't be a level. Weight in a distant band can pull a mark far out, and the centre too.", "Densities of states are of both spins, and are converged to about 5%, except beside narrow peaks and in dips. Those at the Fermi level are averaged over about 0.1 eV, so beside a steep edge they take in its tail.", "The rest of the states lies in shells that aren't named, such as most elements' outer s, or in no orbital, as between the atoms. Most metals' empty p shells aren't projected on, so their neighbours' counts and shares take in part of that weight.", "The d shell of Y is wide enough to take in part of the neighbours' states, so its weight in the filled states and at the Fermi level can be too high."], "structure": {"cell": {"a": 4.171, "c": 23.908}, "sites": [["Y", "2a", 0, 0, 0], ["Y", "2a", 0, 0, 0.2978], ["Ni", "2a", 0, 0, 0.1437], ["Ni", "2a", 0, 0, 0.8612], ["Ga", "4b", 0, 0.5, 0.0898], ["Ga", "4b", 0, 0.5, 0.1977], ["Ga", "4b", 0, 0.5, 0.4034], ["Ge", "2a", 0, 0, 0.4947], ["Ge", "2a", 0, 0, 0.7672]], "relaxed_in": "r²SCAN", "starting_structure": "a calculated one from the Materials Project"}, "values": {"filled_shells": {"Y 4d": {"electrons_per_atom": 2.3, "centre_eV": -3.16, "lower_mark_eV": -8.0, "upper_mark_eV": -0.7}, "Ni 3d": {"electrons_per_atom": 8.9, "centre_eV": -2.62, "lower_mark_eV": -3.8, "upper_mark_eV": -1.5}, "Ga 4s": {"electrons_per_atom": 1.1, "centre_eV": -6.81, "lower_mark_eV": -10.3, "upper_mark_eV": -2.6}, "Ga 4p": {"electrons_per_atom": 2.1, "centre_eV": -4.01, "lower_mark_eV": -9.2, "upper_mark_eV": -1.0}, "Ge 4s": {"electrons_per_atom": 1.3, "centre_eV": -8.8, "lower_mark_eV": -11.2, "upper_mark_eV": -4.0}, "Ge 4p": {"electrons_per_atom": 2.7, "centre_eV": -3.49, "lower_mark_eV": -7.3, "upper_mark_eV": -1.3}}, "states_at_the_fermi_level_per_eV_per_atom": 0.36, "mean_states_per_eV_per_atom_in_ranges_from_the_fermi_level": {"−1.5 to 0 eV": 0.34, "−0.3 to 0 eV": 0.32, "0 to 0.3 eV": 0.43, "0 to 1.5 eV": 0.34}, "shares_at_the_fermi_level_percent": {"Ga 4p": 31, "Y 4d": 19, "Ni 3d": 18, "Ga 4s": 12, "Ge 4p": 12, "Ge 4s": 3, "the rest": 4}, "states_at_the_fermi_level_per_eV_per_atom_of_its_element": {"Y 4d": 0.42, "Ni 3d": 0.38, "Ga 4s": 0.089, "Ga 4p": 0.22, "Ge 4s": 0.071, "Ge 4p": 0.26}}, "ground_state": {"method": "r²SCAN", "program": "our DFT code", "energy_above_hull_meV_per_atom": 24, "magnetic_order": "none"}, "notes_on_the_results": {"notes": ["Within 1.5 eV of the Fermi level the density of states, per eV and atom and averaged over about 0.1 eV, is highest (0.58) at the upper end of that range. Within 1.5 eV of the Fermi level it is lowest (0.18) at +1.00 eV."]}, "run_times": {"this_property": ["Our DFT code, r²SCAN single point with density of states (12 atoms, 9×9×9 k-mesh, 16×16×16 k-mesh for the density of states): 83 s on 16 vCPUs (AMD EPYC)."]}}